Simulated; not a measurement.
{"formula": "KEuSiS4", "space_group": "P2_1", "property": "the band gap in LAK, TASK, mTASK or HLE17, semilocal stand-ins for a hybrid", "method": {"name": "a meta-GGA made for gaps, starting from the crystal as relaxed in r²SCAN", "program": "VASP 6.6.1", "settings": {"functional": "HLE17"}, "run_in": "HLE17", "in_general": "Each meta-GGA is self-consistent on the ground state's structure and magnetic order, without spin–orbit coupling. In our tests against measured gaps, mean errors for s–p semiconductors and wide-gap insulators were: TASK +0.1 and −0.5 eV, mTASK +0.4 and +0.5, LAK −0.2 and −2.4, HLE17 −0.3 and −1.7, and r²SCAN −0.6 and −2.5. All were low for oxides with empty d shells, and TASK averaged −0.7 in oxides and fluorides. VASP gives the levels, and our own scripts find the band edges. Any check in GPAW calls Libxc through a wrapper of our own for LAK and HLE17, and makes some of its PAW files afresh.", "caveats": ["In an insulator, potentials of this kind put the f levels of Eu too near the Fermi level. So a real gap that involves them usually comes out too small, and is often missing where the shell holds electrons.", "The ground state's runs didn't search the filling of the open d or f shell, so a state of lower energy, perhaps with a gap, may have been missed.", "HLE17's authors scaled its exchange and correlation empirically, partly to match semiconductors' measured band gaps, and this crystal may have been among those used."]}, "notes": ["In an insulator, potentials of this kind put the f levels of Eu too near the Fermi level. So a real gap that involves them usually comes out too small, and is often missing where the shell holds electrons."], "structure": {"cell": {"a": 6.569, "b": 6.721, "c": 8.583, "beta": 107.27}, "sites": [["K", "2a", 0.2308, 0, 0.4341], ["Eu", "2a", 0.2665, 0.0304, 0.9449], ["Si", "2a", 0.2822, 0.482, 0.1807], ["S", "2a", 0.0856, 0.4328, 0.9378], ["S", "2a", 0.0894, 0.4787, 0.3373], ["S", "2a", 0.4833, 0.7539, 0.772], ["S", "2a", 0.4654, 0.7469, 0.2064]], "relaxed_in": "r²SCAN", "starting_structure": "a measured one from the Crystallography Open Database"}, "values": {"band_gap_in_HLE17_in_eV": 0, "excess_of_the_least_direct_gap_over_the_band_gap_in_HLE17_in_eV": null}, "notes_on_the_results": {"notes": ["Band gap in HLE17, by VASP, on the structure and in the magnetic order that r²SCAN gave: none, as the valence and conduction bands overlap, by at least 0.15 eV. It is a half-metal, with a gap of 4.64 eV in the minority spin. It keeps the ground state's symmetry and order of moments, so a gapped state with the orbitals or the charges ordered otherwise would be missed.", "Band gap in r²SCAN itself, by our DFT code in the ground state: 0.06 eV, indirect, from Γ to a point near k = (0, 0.29, 0.5). Here k is in the reciprocal axes of the conventional cell.", "Moments within atomic spheres in HLE17: Eu 6.78 μB (r²SCAN has 6.35), S 0.13 μB (r²SCAN has 0.07)."]}, "run_times": {"this_calculation": ["VASP, HLE17 ground state and band-edge search, including its r²SCAN start (14 atoms, 72 k-points, spin-polarised): 39 min on 16 vCPUs (AMD EPYC)."]}}